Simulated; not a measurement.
{"formula": "Sc3Co3Zn8", "space_group": "Immm", "property": "plasma frequency and Fermi velocity", "method": {"name": "r²SCAN", "program": "The DFT code and BoltzTraP2 26.3.1", "known_error": "In our tests on 28 metals, its plasma frequencies missed the measured ones by 13% in the median and were mostly too high, most of all in the magnets Fe and FeSn, at 1.7 and 2.6 times the measured."}, "notes": ["BoltzTraP2 interpolated the bands from 1106 irreducible k-points. The sums over the Fermi surface are at 300 K, without spin–orbit coupling. The plasma frequency is Drude's, unscreened. All electrons are taken to have one mean free path λ, which isn't calculated. Correlations that make electrons heavier are left out.", "These are the figures of the magnetic order that is given, and can change much with that order.", "The remaining notes are on the crystal's structure and ground state.", "r²SCAN puts the magnetic metals Cr, Fe and Co too low in energy beside many of their compounds, so one that has been made can seem unstable, most of all where that element is among its competing phases.", "r²SCAN can give a metal moments that are too large, or that the real one lacks, and can choose the wrong order."], "values": {"plasma_frequency_eV": 3.28, "rms_fermi_velocity_1e5_m_per_s": 3.54, "resistivity_times_mean_free_path_1e-16_ohm_m2": 18.4, "lowest_plasma_frequency_eV": 2.77, "highest_plasma_frequency_eV": 3.71, "resistivity_times_mean_free_path_along_best_axis_1e-16_ohm_m2": 15.0, "resistivity_times_mean_free_path_along_worst_axis_1e-16_ohm_m2": 22.8, "spin_polarisation_of_current_percent": 48}, "structure": {"cell": {"a": 4.166, "b": 8.805, "c": 11.585}, "sites": [["Sc", "2a", 0, 0, 0], ["Sc", "4i", 0, 0, 0.3], ["Co", "2d", 0.5, 0, 0.5], ["Co", "4h", 0, 0.1543, 0.5], ["Zn", "8l", 0, 0.2833, 0.1282], ["Zn", "8l", 0, 0.3607, 0.351]], "relaxed_in": "r²SCAN", "starting_structure": "a calculated one from the Alexandria database"}, "ground_state": {"method": "r²SCAN", "program": "dft", "energy_above_hull_meV_per_atom": 44, "magnetic_order": "ferromagnetic"}, "notes_on_the_results": {"notes": ["The plasma frequency is 3.71 eV along a, 3.28 along c and 2.77 along b, with a root mean square of 3.28.", "The resistivity times λ is 15.0 × 10⁻¹⁶ Ω m² along a, 19.1 along c and 22.8 along b, with a harmonic mean of 18.4.", "The mean plasma frequency is 2.82 eV for the majority spin and 1.67 eV for the minority spin, which add in squares. In these sums the two spins have 0.27 and 0.23 states per eV and atom, with root-mean-square velocities of 4.16 and 2.66 × 10⁵ m/s. With one relaxation time, the current's spin polarisation is 48%, in favour of the majority spin."]}, "run_times": {"this_property": ["r²SCAN single point with band energies, 8 runs (14 atoms, 432 k-points, spin-polarised): from 40 s (bands at 76 k-points) to 1.9 min (bands at 457 k-points) on 16 vCPUs (AMD EPYC), summing to 9.3 min.", "BoltzTraP2, band interpolation and Boltzmann transport, 4 runs (14 atoms, 17 bands): from 6 s (76 irreducible k-points) to 14 s (1,106 irreducible k-points) on 4 vCPUs (AMD EPYC), summing to 32 s.", "Together these used 2.5 vCPU-hours."]}}